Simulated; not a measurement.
{"formula": "BiS2", "space_group": "P2_1", "property": "infrared spectrum", "method": {"name": "r²SCAN+rVV10, from the harmonic vibrations at Γ and the Born charges, with the response to a field in r²SCAN", "program": "dft", "known_error": "In our tests of r²SCAN on 200 measured infrared and Raman lines of 41 crystals, half of the frequencies were within 1.6% and nine in ten within 7%, soft ones worst, but no intensity was compared with a measurement."}, "notes": ["By symmetry, the optical modes are 17A + 16B, seen in both Raman and infrared spectra.", "Only a few kinds of bond are examined in naming a mode's motion, so it may also stretch others.", "The lines are at their harmonic, transverse frequencies. Stability away from Γ wasn't calculated. Intensities are areas, averaged over directions and for a mole of the formula as it's written. A relative one has the largest as 100. Brackets give the direction of the field that is absorbed. Only the main shares of the kinetic energy are given.", "r²SCAN can greatly overstate the polar distortion of a salt of Pb or Bi, and the frequencies and the static permittivity may then be well off.", "The values leave out spin–orbit coupling.", "The remaining notes are on the crystal's structure and ground state.", "Without spin–orbit coupling, the gap in r²SCAN+rVV10 of a compound of Pb, Bi or Po can be far wider than the real one, as it is in PbTe and Bi₂Te₃.", "With spin–orbit coupling a gap in r²SCAN+rVV10 is usually too narrow, so it needn't be nearer the real one than the gap without."], "caution": "The crystal's structure or ground state is in some doubt; see the notes after the results.", "structure": {"cell": {"a": 4.028, "b": 10.156, "c": 7.313, "beta": 106.03}, "sites": [["Bi", "2a", 0.0583, 0, 0.1192], ["Bi", "2a", 0.2796, 0.7647, 0.5584], ["S", "2a", 0.0838, 0.2538, 0.1693], ["S", "2a", 0.2958, 0.509, 0.591], ["S", "2a", 0.37, 0.2277, 0.7403], ["S", "2a", 0.4186, 0.0368, 0.8396]], "relaxed_in": "r²SCAN+rVV10", "starting_structure": "a guess, made by putting other elements into another crystal's structure, and relaxing or resizing it with learned potentials"}, "values": {"infrared_active_lines": 33, "strongest_line_cm-1": 81, "its_intensity_km_per_mol": 763, "total_intensity_km_per_mol": 1793, "highest_polar_longitudinal_frequency_cm-1": 488, "lines": [{"frequency_cm-1": 23, "symmetry": "A (∥ b)", "relative_intensity": 0, "raman_active": true, "kinetic_energy": "Bi 89%"}, {"frequency_cm-1": 36, "symmetry": "A (∥ b)", "relative_intensity": 0, "raman_active": true, "kinetic_energy": "Bi 97%"}, {"frequency_cm-1": 42, "symmetry": "B (⊥ b)", "relative_intensity": 0, "raman_active": true, "kinetic_energy": "Bi 98%"}, {"frequency_cm-1": 47, "symmetry": "A (∥ b)", "relative_intensity": 0, "raman_active": true, "kinetic_energy": "Bi 82%, S 18%"}, {"frequency_cm-1": 59, "symmetry": "A (∥ b)", "relative_intensity": 0, "raman_active": true, "kinetic_energy": "Bi 91%"}, {"frequency_cm-1": 61, "symmetry": "B (⊥ b)", "relative_intensity": 4, "raman_active": true, "kinetic_energy": "Bi 90%"}, {"frequency_cm-1": 81, "symmetry": "B (⊥ b)", "relative_intensity": 100, "raman_active": true, "kinetic_energy": "S 77%, Bi 23%", "motion": "stretches Bi–S"}, {"frequency_cm-1": 83, "symmetry": "A (∥ b)", "relative_intensity": 0, "raman_active": true, "kinetic_energy": "Bi 92%"}, {"frequency_cm-1": 86, "symmetry": "B (⊥ b)", "relative_intensity": 0, "raman_active": true, "kinetic_energy": "Bi 96%"}, {"frequency_cm-1": 95, "symmetry": "A (∥ b)", "relative_intensity": 0, "raman_active": true, "kinetic_energy": "S 90%", "motion": "stretches Bi–S"}, {"frequency_cm-1": 103, "symmetry": "A (∥ b)", "relative_intensity": 9, "raman_active": true, "kinetic_energy": "S 82%, Bi 18%", "motion": "shifts S₂ groups"}, {"frequency_cm-1": 111, "symmetry": "B (⊥ b)", "relative_intensity": 15, "raman_active": true, "kinetic_energy": "S 81%, Bi 19%", "motion": "shifts S₂ groups"}, {"frequency_cm-1": 114, "symmetry": "B (⊥ b)", "relative_intensity": 1, "raman_active": true, "kinetic_energy": "Bi 78%, S 22%"}, {"frequency_cm-1": 171, "symmetry": "B (⊥ b)", "relative_intensity": 38, "raman_active": true, "kinetic_energy": "S 82%, Bi 18%", "motion": "stretches Bi–S"}, {"frequency_cm-1": 174, "symmetry": "B (⊥ b)", "relative_intensity": 0, "raman_active": true, "kinetic_energy": "S 99%", "motion": "stretches Bi–S"}, {"frequency_cm-1": 176, "symmetry": "A (∥ b)", "relative_intensity": 0, "raman_active": true, "kinetic_energy": "S 99%", "motion": "stretches Bi–S"}, {"frequency_cm-1": 187, "symmetry": "A (∥ b)", "relative_intensity": 8, "raman_active": true, "kinetic_energy": "S 80%, Bi 20%", "motion": "stretches Bi–S"}, {"frequency_cm-1": 198, "symmetry": "B (⊥ b)", "relative_intensity": 3, "raman_active": true, "kinetic_energy": "S 99%", "motion": "stretches Bi–S"}, {"frequency_cm-1": 198, "symmetry": "A (∥ b)", "relative_intensity": 0, "raman_active": true, "kinetic_energy": "S 99%", "motion": "stretches Bi–S"}, {"frequency_cm-1": 205, "symmetry": "A (∥ b)", "relative_intensity": 0, "raman_active": true, "kinetic_energy": "S 96%", "motion": "stretches Bi–S"}, {"frequency_cm-1": 205, "symmetry": "B (⊥ b)", "relative_intensity": 0, "raman_active": true, "kinetic_energy": "S 94%", "motion": "stretches Bi–S"}, {"frequency_cm-1": 208, "symmetry": "A (∥ b)", "relative_intensity": 0, "raman_active": true, "kinetic_energy": "S 99%", "motion": "turns S₂ groups"}, {"frequency_cm-1": 214, "symmetry": "B (⊥ b)", "relative_intensity": 0, "raman_active": true, "kinetic_energy": "S 99%", "motion": "turns S₂ groups"}, {"frequency_cm-1": 231, "symmetry": "B (⊥ b)", "relative_intensity": 3, "raman_active": true, "kinetic_energy": "S 96%", "motion": "stretches Bi–S"}, {"frequency_cm-1": 231, "symmetry": "A (∥ b)", "relative_intensity": 11, "raman_active": true, "kinetic_energy": "S 97%", "motion": "stretches Bi–S"}, {"frequency_cm-1": 235, "symmetry": "A (∥ b)", "relative_intensity": 8, "raman_active": true, "kinetic_energy": "S 95%", "motion": "stretches Bi–S"}, {"frequency_cm-1": 237, "symmetry": "B (⊥ b)", "relative_intensity": 1, "raman_active": true, "kinetic_energy": "S 98%", "motion": "turns S₂ groups"}, {"frequency_cm-1": 259, "symmetry": "A (∥ b)", "relative_intensity": 27, "raman_active": true, "kinetic_energy": "S 95%", "motion": "stretches Bi–S"}, {"frequency_cm-1": 276, "symmetry": "A (∥ b)", "relative_intensity": 1, "raman_active": true, "kinetic_energy": "S 96%", "motion": "stretches Bi–S"}, {"frequency_cm-1": 298, "symmetry": "B (⊥ b)", "relative_intensity": 1, "raman_active": true, "kinetic_energy": "S 93%", "motion": "stretches Bi–S"}, {"frequency_cm-1": 301, "symmetry": "B (⊥ b)", "relative_intensity": 0, "raman_active": true, "kinetic_energy": "S 96%", "motion": "stretches Bi–S"}, {"frequency_cm-1": 488, "symmetry": "B (⊥ b)", "relative_intensity": 0, "raman_active": true, "kinetic_energy": "S 100%", "motion": "stretches S–S"}, {"frequency_cm-1": 488, "symmetry": "A (∥ b)", "relative_intensity": 0, "raman_active": true, "kinetic_energy": "S 100%", "motion": "stretches S–S"}]}, "ground_state": {"method": "r²SCAN+rVV10", "program": "dft", "energy_above_hull_meV_per_atom": 22, "magnetic_order": "none"}, "notes_on_the_results": {"notes": ["The Born charges, as means over directions and each element's atoms, are 5.18 for Bi and −2.59 for S. A line's dipole needn't follow from the mean Born charges, since their principal values run from 3.58 to 6.40 for Bi and from −4.01 to −0.51 for S.", "The remaining notes are on the crystal's structure and ground state.", "The crystal's structure is within 0.1 Å of space group Cmc2_1.", "Another structure of this formula, one from the Materials Project in space group C2/m, lies 11 meV per atom below the crystal."]}, "run_times": {"this_property": ["r²SCAN+rVV10 finite-difference Γ-point phonons with their ground state (12 atoms, 105 k-points): 4.2 min on 16 vCPUs (Intel Xeon).", "r²SCAN DFPT permittivity and Born charges with their ground state (12 atoms, 105 k-points, 400-point k-mesh for the density and further k-points of its own for the field's response): 3.3 min on 16 vCPUs (Intel Xeon).", "Together these used 2.0 vCPU-hours."]}}